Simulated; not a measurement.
{"formula": "AgC2N3", "space_group": "Pnma", "property": "electronic permittivity and Born charges", "method": {"name": "HSE06 perturbation theory, with the ions held, on the structure from r²SCAN+rVV10", "program": "dft", "known_error": "In our tests of HSE06 on 19 crystals without moments, the electronic permittivity was typically 2% from the measured one, and at worst 35% too low."}, "notes": ["Those differ slightly, which adds to the error of any difference between the runs, and can by itself fail a check.", "The indices and the reflectance, at normal incidence, hold well below the gap and above the vibrations, and the polarisability is by Clausius and Mossotti's relation. A single permittivity is a mean over directions, and the single index and the reflectance follow from the mean electronic permittivity. The principal indices are listed lowest first, and the birefringence is their spread.", "Tensors have x along a and y in the plane of a and b, and a Born tensor is that of the atom at its site's listed position, with a row for each direction of the field. An element's sites are numbered in the structure's order.", "The remaining notes are on the crystal's structure and ground state.", "The gap in r²SCAN+rVV10 is typically 20 to 30% too narrow, by our tests."], "caution": "Some of these results are doubtful; see the notes after them.", "values": {"electronic_permittivity": 3.43, "refractive_index": 1.85, "principal_refractive_indices": [1.603, 1.743, 2.162], "birefringence": 0.559, "reflectance_below_the_gap": 0.089, "electronic_polarisability_Å3_per_formula_unit": 8.79, "electronic_permittivity_tensor": [[4.67, 0, 0], [0, 2.57, 0], [0, 0, 3.04]], "born_charges_e": [{"site": "Ag", "mean": 1.17, "tensor": [[1.16, 0, -0.11], [0, 1.0, 0], [0.25, 0, 1.35]]}, {"site": "C1", "mean": 1.49, "tensor": [[3.73, 0, 0.02], [0, 0.39, 0], [-0.05, 0, 0.34]]}, {"site": "C2", "mean": 1.52, "tensor": [[2.55, 0, 1.85], [0, 0.36, 0], [1.51, 0, 1.63]]}, {"site": "N1", "mean": -1.09, "tensor": [[-2.05, 0, -0.13], [0, -0.59, 0], [-0.13, 0, -0.62]]}, {"site": "N2", "mean": -1.84, "tensor": [[-3.72, 0, -1.06], [0, -0.48, 0], [-0.69, 0, -1.32]]}, {"site": "N3", "mean": -1.25, "tensor": [[-1.68, 0, -0.73], [0, -0.68, 0], [-0.57, 0, -1.38]]}]}, "structure": {"cell": {"a": 16.017, "b": 3.399, "c": 6.049}, "sites": [["Ag", "4c", 0.0815, 0.25, 0.103], ["C", "4c", 0.2753, 0.25, 0.9806], ["C", "4c", 0.4109, 0.25, 0.1092], ["N", "4c", 0.2025, 0.25, 0.972], ["N", "4c", 0.3553, 0.25, 0.9564], ["N", "4c", 0.4675, 0.25, 0.2307]], "relaxed_in": "r²SCAN+rVV10", "starting_structure": "a calculated one from the Materials Project"}, "ground_state": {"method": "r²SCAN+rVV10", "program": "dft", "energy_above_hull_meV_per_atom": 423, "magnetic_order": "none"}, "notes_on_the_results": {"notes": ["The field's k-mesh was a little too coarse. So HSE06's response is corrected by two thirds of the change that r²SCAN shows from that mesh to a converged one, since HSE06's electronic permittivity changed by about that share in our tests. Uncorrected, the mean electronic permittivity is 3.41.", "The structure's stability wasn't tested in HSE06. In r²SCAN+rVV10 a vibration at Γ is imaginary, at 60i cm⁻¹.", "The remaining notes are on the crystal's structure and ground state.", "Another structure of this formula, one from the Materials Project in space group P3_121, lies 11 meV per atom below the crystal."]}, "run_times": {"this_property": ["HSE06 single point (24 atoms, 15 k-points): 15 s on 16 vCPUs (AMD EPYC).", "HSE06 DFPT permittivity and Born charges with their ground state (24 atoms, 15 k-points): 11 min on 16 vCPUs (AMD EPYC).", "r²SCAN DFPT permittivity and Born charges with their ground state (24 atoms, 15 k-points): 42 s on 16 vCPUs (AMD EPYC).", "r²SCAN DFPT permittivity and Born charges with their ground state (24 atoms, 30 k-points, 30-point k-mesh for the density and further k-points of its own for the field's response): 26 s on 16 vCPUs (AMD EPYC).", "Together these used 3.4 vCPU-hours."]}}